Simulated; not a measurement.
{"material": "amorphous Dy₀.₇Al₀.₃O₁.₅ on 4H-SiC", "family": "amorphous insulators on GaN and silicon carbide", "design": {"channel": "4H-SiC", "host": "Dy", "guest": "Al", "share": 0.3, "nitrogen": 0}, "what": "one periodic stack of amorphous Dy₀.₇Al₀.₃O₁.₅ and 4H-SiC(0001), with two interfaces", "formula": "Al12Dy28C120H24O72Si120", "method": "Quenched from the melt with the learned potential PET-MAD, and partly relaxed in r²SCAN (our DFT code) with the channel's inner planes held. The barriers use this stack's line-up, HSE06 edges for the channel, and dielectric-dependent PBE0 edges for the vibrating glass. The channel is two mirrored halves, whose backs are capped with hydrogen and face each other across a gap.", "check_against_measurements": {"summary": "Barriers for holes were compared with 18 photoemission values from three groups, mostly of simple oxides on GaN. A change of insulator within one group's values was 0.63 eV off, against 1.03 eV for predicting no change, but among the metal oxides alone it was hardly better than predicting no change. Barriers for electrons failed the same check (1.6 eV off, no better than no change), and oxynitrides, the interface's own dipole and the other properties are unchecked.", "properties": {"barrier for holes": {"bar": "missed, with an error in a change of 0.63 eV, where 0.5 was allowed and predicting no change gives 1.03", "least_change_taken_as_resolved": "0.65 eV"}}, "failed": {"barrier for electrons": "an error in a change of 1.63 eV, against a bar of 0.50 and 1.60 for predicting no change"}}, "known_limit": "Against 12 measured cases on GaN and SiC, ten of this method's conduction edges were within about 0.8 eV, as often high as low. MgO's was about 3 eV too low, and that of an oxide of Al and Ti 1.5 eV too high. So a change in the barrier for electrons between insulators was no better than predicting none. Where our DFT code holds a lanthanide's 4f shell in the core, it uses pslibrary's PAW files with an added f projector. That projector was set by agreement with VASP, so a repeat in VASP isn't wholly independent.", "caveats": ["The learned potential treated Dy as Y. DFT has Dy with its 4f shell in the core, so the edges leave out any 4f levels.", "By our own rule, a cell is partly crystallised if its cations' strongest Bragg peak is over half a perfect crystal's. Glassy ones have 0.15 to 0.4 of it, and some lie between.", "The hybrid's gaps of these glasses can miss those of real films by about 2 eV either way. Silica's is 9.9 eV against a measured 8.9 (Afanas'ev and Stesmans, 2000), and MgO's barriers on GaN are 2.3 eV for holes and 0.1 for electrons, against a measured 1.2 and 2.8 (Supardan and colleagues, 2019)."], "quench_ps": 14.1, "partly_crystallised": false, "strongest_bragg_peak_of_the_cations": 0.348, "barriers_ev": {"electrons": 0.478, "holes": 2.413}, "r2scan_gap_at_one_k_point_ev": 2.742, "largest_force_left_ev_angstrom": 0.061, "structure_from_learned_potential": {"lattice_angstrom": [[9.228, 5.328, 0.0], [-9.228, 5.328, 0.0], [0.0, 0.0, 44.966]], "sites_fractional": [["Si", 0.9956, 0.5009, 0.6079], ["Si", 0.1635, 0.827, 0.6097], ["Si", 0.0057, 0.0065, 0.6109], ["Si", 0.167, 0.3407, 0.6093], ["Si", 0.338, 0.6696, 0.6083], ["Si", 0.3331, 0.1627, 0.611], ["Si", 0.4981, 0.5029, 0.6125], ["Si", 0.6699, 0.8362, 0.6101], ["Si", 0.5024, 0.0037, 0.6096], ["Si", 0.6671, 0.3373, 0.6072], ["Si", 0.8316, 0.6718, 0.6088], ["Si", 0.8346, 0.1671, 0.6081], ["C", 0.1663, 0.6637, 0.595], ["C", 0.3329, 0.9975, 0.5962], ["C", 0.1705, 0.172, 0.5965], ["C", 0.3349, 0.502, 0.5952], ["C", 0.5042, 0.8388, 0.5957], ["C", 0.498, 0.334, 0.5971], ["C", 0.6638, 0.6678, 0.5959], ["C", 0.8366, 0.0017, 0.5957], ["C", 0.6677, 0.1693, 0.595], ["C", 0.832, 0.5039, 0.5943], ["C", 0.0013, 0.8372, 0.5961], ["C", 0.9983, 0.3348, 0.5952], ["Si", 0.1666, 0.666, 0.5532], ["Si", 0.3331, 0.9995, 0.5538], ["Si", 0.1676, 0.1676, 0.554], ["Si", 0.3339, 0.5001, 0.5535], ["Si", 0.5009, 0.8344, 0.5535], ["Si", 0.499, 0.3337, 0.5541], ["Si", 0.6655, 0.6666, 0.5539], ["Si", 0.834, 0.9998, 0.5536], ["Si", 0.6665, 0.1667, 0.553], ["Si", 0.833, 0.5008, 0.5527], ["Si", 0.0002, 0.8345, 0.5538], ["Si", 1.0, 0.3336, 0.5531], ["C", 0.1667, 0.5, 0.5396], ["C", 0.3333, 0.8333, 0.5396], ["C", 0.1667, 1.0, 0.5396], ["C", 0.3333, 0.3333, 0.5396], ["C", 0.5, 0.6667, 0.5396], ["C", 0.5, 0.1667, 0.5396], ["C", 0.6667, 0.5, 0.5396], ["C", 0.8333, 0.8333, 0.5396], ["C", 0.6667, 1.0, 0.5396], ["C", 0.8333, 0.3333, 0.5396], ["C", 0.0, 0.6667, 0.5396], ["C", 0.0, 0.1667, 0.5396], ["Si", 0.1667, 0.5, 0.4974], ["Si", 0.3333, 0.8333, 0.4974], ["Si", 0.1667, 1.0, 0.4974], ["Si", 0.3333, 0.3333, 0.4974], ["Si", 0.5, 0.6667, 0.4974], ["Si", 0.5, 0.1667, 0.4974], ["Si", 0.6667, 0.5, 0.4974], ["Si", 0.8333, 0.8333, 0.4974], ["Si", 0.6667, 1.0, 0.4974], ["Si", 0.8333, 0.3333, 0.4974], ["Si", 0.0, 0.6667, 0.4974], ["Si", 0.0, 0.1667, 0.4974], ["C", 0.1667, 0.6667, 0.4834], ["C", 0.3333, 0.0, 0.4834], ["C", 0.1667, 0.1667, 0.4834], ["C", 0.3333, 0.5, 0.4834], ["C", 0.5, 0.8333, 0.4834], ["C", 0.5, 0.3333, 0.4834], ["C", 0.6667, 0.6667, 0.4834], ["C", 0.8333, 0.0, 0.4834], ["C", 0.6667, 0.1667, 0.4834], ["C", 0.8333, 0.5, 0.4834], ["C", 0.0, 0.8333, 0.4834], ["C", 0.0, 0.3333, 0.4834], ["Si", 0.1667, 0.6667, 0.4414], ["Si", 0.3333, 0.0, 0.4414], ["Si", 0.1667, 0.1667, 0.4414], ["Si", 0.3333, 0.5, 0.4414], ["Si", 0.5, 0.8333, 0.4414], ["Si", 0.5, 0.3333, 0.4414], ["Si", 0.6667, 0.6667, 0.4414], ["Si", 0.8333, 0.0, 0.4414], ["Si", 0.6667, 0.1667, 0.4414], ["Si", 0.8333, 0.5, 0.4414], ["Si", 0.0, 0.8333, 0.4414], ["Si", 0.0, 0.3333, 0.4414], ["C", 1.0, 0.5, 0.4276], ["C", 0.1667, 0.8333, 0.4276], ["C", 0.0, 0.0, 0.4276], ["C", 0.1667, 0.3333, 0.4276], ["C", 0.3333, 0.6667, 0.4276], ["C", 0.3333, 0.1667, 0.4276], ["C", 0.5, 0.5, 0.4276], ["C", 0.6667, 0.8333, 0.4276], ["C", 0.5, 1.0, 0.4276], ["C", 0.6667, 0.3333, 0.4276], ["C", 0.8333, 0.6667, 0.4276], ["C", 0.8333, 0.1667, 0.4276], ["Si", 1.0, 0.5, 0.3855], ["Si", 0.1667, 0.8333, 0.3855], ["Si", 0.0, 0.0, 0.3855], ["Si", 0.1667, 0.3333, 0.3855], ["Si", 0.3333, 0.6667, 0.3855], ["Si", 0.3333, 0.1667, 0.3855], ["Si", 0.5, 0.5, 0.3855], ["Si", 0.6667, 0.8333, 0.3855], ["Si", 0.5, 1.0, 0.3855], ["Si", 0.6667, 0.3333, 0.3855], ["Si", 0.8333, 0.6667, 0.3855], ["Si", 0.8333, 0.1667, 0.3855], ["C", 0.1667, 0.6667, 0.3714], ["C", 0.3333, 0.0, 0.3714], ["C", 0.1667, 0.1667, 0.3714], ["C", 0.3333, 0.5, 0.3714], ["C", 0.5, 0.8333, 0.3714], ["C", 0.5, 0.3333, 0.3714], ["C", 0.6667, 0.6667, 0.3714], ["C", 0.8333, 0.0, 0.3714], ["C", 0.6667, 0.1667, 0.3714], ["C", 0.8333, 0.5, 0.3714], ["C", 0.0, 0.8333, 0.3714], ["C", 0.0, 0.3333, 0.3714], ["H", 0.1667, 0.6667, 0.3476], ["H", 0.3333, 0.0, 0.3476], ["H", 0.1667, 0.1667, 0.3476], ["H", 0.3333, 0.5, 0.3476], ["H", 0.5, 0.8333, 0.3476], ["H", 0.5, 0.3333, 0.3476], ["H", 0.6667, 0.6667, 0.3476], ["H", 0.8333, 0.0, 0.3476], ["H", 0.6667, 0.1667, 0.3476], ["H", 0.8333, 0.5, 0.3476], ["H", 0.0, 0.8333, 0.3476], ["H", 0.0, 0.3333, 0.3476], ["Si", 0.0027, 0.508, 0.9985], ["Si", 0.172, 0.8396, 0.0023], ["Si", 0.002, 0.0007, 0.9978], ["Si", 0.1708, 0.3338, 0.9997], ["Si", 0.332, 0.6654, 0.0002], ["Si", 0.3344, 0.1647, 0.0013], ["Si", 0.5007, 0.5009, 0.0016], ["Si", 0.6693, 0.8358, 0.9979], ["Si", 0.5037, 0.0021, 0.0007], ["Si", 0.6686, 0.3366, 0.0001], ["Si", 0.8351, 0.6687, 0.0004], ["Si", 0.8361, 0.1709, 0.9975], ["C", 0.1679, 0.6696, 0.0143], ["C", 0.3387, 0.0026, 0.0156], ["C", 0.1672, 0.1657, 0.0138], ["C", 0.3345, 0.5006, 0.0146], ["C", 0.5017, 0.8338, 0.0133], ["C", 0.5012, 0.3336, 0.0145], ["C", 0.6687, 0.6695, 0.0137], ["C", 0.8357, 0.0034, 0.0123], ["C", 0.6704, 0.1701, 0.0131], ["C", 0.8348, 0.502, 0.0139], ["C", 0.0009, 0.8349, 0.0137], ["C", 0.0026, 0.3377, 0.012], ["Si", 0.1666, 0.6667, 0.0561], ["Si", 0.3345, 0.0004, 0.0568], ["Si", 0.1662, 0.1662, 0.0558], ["Si", 0.3334, 0.5, 0.0562], ["Si", 0.5005, 0.8333, 0.0556], ["Si", 0.5002, 0.3333, 0.0563], ["Si", 0.6672, 0.6677, 0.0559], ["Si", 0.8338, 0.0009, 0.055], ["Si", 0.6677, 0.1674, 0.0557], ["Si", 0.8337, 0.5003, 0.056], ["Si", 0.9996, 0.8337, 0.0559], ["Si", 0.0002, 0.3339, 0.055], ["C", 0.1667, 0.5, 0.0699], ["C", 0.3333, 0.8333, 0.0699], ["C", 0.1667, 1.0, 0.0699], ["C", 0.3333, 0.3333, 0.0699], ["C", 0.5, 0.6667, 0.0699], ["C", 0.5, 0.1667, 0.0699], ["C", 0.6667, 0.5, 0.0699], ["C", 0.8333, 0.8333, 0.0699], ["C", 0.6667, 1.0, 0.0699], ["C", 0.8333, 0.3333, 0.0699], ["C", 0.0, 0.6667, 0.0699], ["C", 0.0, 0.1667, 0.0699], ["Si", 0.1667, 0.5, 0.112], ["Si", 0.3333, 0.8333, 0.112], ["Si", 0.1667, 1.0, 0.112], ["Si", 0.3333, 0.3333, 0.112], ["Si", 0.5, 0.6667, 0.112], ["Si", 0.5, 0.1667, 0.112], ["Si", 0.6667, 0.5, 0.112], ["Si", 0.8333, 0.8333, 0.112], ["Si", 0.6667, 1.0, 0.112], ["Si", 0.8333, 0.3333, 0.112], ["Si", 0.0, 0.6667, 0.112], ["Si", 0.0, 0.1667, 0.112], ["C", 0.1667, 0.6667, 0.126], ["C", 0.3333, 0.0, 0.126], ["C", 0.1667, 0.1667, 0.126], ["C", 0.3333, 0.5, 0.126], ["C", 0.5, 0.8333, 0.126], ["C", 0.5, 0.3333, 0.126], ["C", 0.6667, 0.6667, 0.126], ["C", 0.8333, 0.0, 0.126], ["C", 0.6667, 0.1667, 0.126], ["C", 0.8333, 0.5, 0.126], ["C", 0.0, 0.8333, 0.126], ["C", 0.0, 0.3333, 0.126], ["Si", 0.1667, 0.6667, 0.168], ["Si", 0.3333, 0.0, 0.168], ["Si", 0.1667, 0.1667, 0.168], ["Si", 0.3333, 0.5, 0.168], ["Si", 0.5, 0.8333, 0.168], ["Si", 0.5, 0.3333, 0.168], ["Si", 0.6667, 0.6667, 0.168], ["Si", 0.8333, 0.0, 0.168], ["Si", 0.6667, 0.1667, 0.168], ["Si", 0.8333, 0.5, 0.168], ["Si", 0.0, 0.8333, 0.168], ["Si", 0.0, 0.3333, 0.168], ["C", 1.0, 0.5, 0.1819], ["C", 0.1667, 0.8333, 0.1819], ["C", 0.0, 0.0, 0.1819], ["C", 0.1667, 0.3333, 0.1819], ["C", 0.3333, 0.6667, 0.1819], ["C", 0.3333, 0.1667, 0.1819], ["C", 0.5, 0.5, 0.1819], ["C", 0.6667, 0.8333, 0.1819], ["C", 0.5, 1.0, 0.1819], ["C", 0.6667, 0.3333, 0.1819], ["C", 0.8333, 0.6667, 0.1819], ["C", 0.8333, 0.1667, 0.1819], ["Si", 1.0, 0.5, 0.224], ["Si", 0.1667, 0.8333, 0.224], ["Si", 0.0, 0.0, 0.224], ["Si", 0.1667, 0.3333, 0.224], ["Si", 0.3333, 0.6667, 0.224], ["Si", 0.3333, 0.1667, 0.224], ["Si", 0.5, 0.5, 0.224], ["Si", 0.6667, 0.8333, 0.224], ["Si", 0.5, 1.0, 0.224], ["Si", 0.6667, 0.3333, 0.224], ["Si", 0.8333, 0.6667, 0.224], ["Si", 0.8333, 0.1667, 0.224], ["C", 0.1667, 0.6667, 0.238], ["C", 0.3333, 0.0, 0.238], ["C", 0.1667, 0.1667, 0.238], ["C", 0.3333, 0.5, 0.238], ["C", 0.5, 0.8333, 0.238], ["C", 0.5, 0.3333, 0.238], ["C", 0.6667, 0.6667, 0.238], ["C", 0.8333, 0.0, 0.238], ["C", 0.6667, 0.1667, 0.238], ["C", 0.8333, 0.5, 0.238], ["C", 0.0, 0.8333, 0.238], ["C", 0.0, 0.3333, 0.238], ["H", 0.1667, 0.6667, 0.2618], ["H", 0.3333, 0.0, 0.2618], ["H", 0.1667, 0.1667, 0.2618], ["H", 0.3333, 0.5, 0.2618], ["H", 0.5, 0.8333, 0.2618], ["H", 0.5, 0.3333, 0.2618], ["H", 0.6667, 0.6667, 0.2618], ["H", 0.8333, 0.0, 0.2618], ["H", 0.6667, 0.1667, 0.2618], ["H", 0.8333, 0.5, 0.2618], ["H", 0.0, 0.8333, 0.2618], ["H", 0.0, 0.3333, 0.2618], ["O", 0.3209, 0.6514, 0.9644], ["O", 0.8768, 0.7286, 0.8998], ["Dy", 0.4827, 0.5287, 0.8735], ["Al", 0.8258, 0.5139, 0.6603], ["O", 0.4927, 0.263, 0.8032], ["O", 0.2807, 0.0982, 0.7656], ["Dy", 0.0571, 0.9817, 0.7445], ["Dy", 0.6453, 0.0606, 0.7345], ["Dy", 0.3443, 0.3175, 0.9324], ["Al", 0.6803, 0.185, 0.6608], ["Al", 0.3197, 0.0894, 0.883], ["O", 0.151, 0.5646, 0.7692], ["Dy", 0.9846, 0.5964, 0.7947], ["O", 0.3192, 0.7417, 0.699], ["O", 0.4284, 0.1254, 0.9158], ["O", 0.6673, 0.8356, 0.9617], ["O", 0.6709, 0.352, 0.9628], ["O", 0.7091, 0.9651, 0.7728], ["O", 0.187, 0.866, 0.9663], ["O", 0.0591, 0.2668, 0.9085], ["O", 0.205, 0.7236, 0.8263], ["Dy", 0.8948, 0.0547, 0.9282], ["O", 0.0596, 0.1769, 0.7733], ["O", 0.4278, 0.9334, 0.7777], ["Al", 0.7787, 0.6058, 0.7273], ["Al", 0.6588, 0.3787, 0.7807], ["Al", 0.7172, 0.6061, 0.8275], ["O", 0.1842, 0.3347, 0.9636], ["O", 0.6307, 0.455, 0.8509], ["O", 0.4561, 0.7447, 0.8759], ["O", 0.8444, 0.7819, 0.7407], ["O", 0.3282, 0.1434, 0.6475], ["O", 0.5097, 0.4932, 0.965], ["Dy", 0.8507, 0.0152, 0.6777], ["Dy", 0.1135, 0.2442, 0.8624], ["Al", 0.8367, 0.3824, 0.7236], ["O", 0.4904, 0.5073, 0.6485], ["O", 0.3525, 0.6768, 0.6443], ["O", 0.5919, 0.5746, 0.7237], ["Dy", 0.1626, 0.5442, 0.6741], ["Dy", 0.2626, 0.7763, 0.8747], ["Al", 0.5602, 0.917, 0.7971], ["O", 0.6108, 0.4696, 0.9118], ["O", 0.2971, 0.4578, 0.702], ["O", 0.6711, 0.9908, 0.9101], ["O", 0.1575, 0.9231, 0.8898], ["O", 0.6772, 0.842, 0.6467], ["O", 0.8246, 0.6594, 0.6448], ["Dy", 0.2717, 0.5682, 0.8095], ["Dy", 0.9685, 0.871, 0.8605], ["O", 0.6581, 0.0469, 0.8255], ["O", 0.3172, 0.8392, 0.9212], ["Dy", 0.819, 0.5169, 0.8813], ["O", 0.1586, 0.8035, 0.6451], ["O", 0.8278, 0.6569, 0.9631], ["O", 0.8301, 0.1756, 0.9605], ["O", 0.0156, 0.0273, 0.6472], ["Dy", 0.6599, 0.1839, 0.9272], ["Dy", 0.5095, 0.6942, 0.6792], ["O", 0.1516, 0.0689, 0.8312], ["Dy", 0.2468, 0.791, 0.7416], ["O", 0.4332, 0.0197, 0.7199], ["O", 0.0538, 0.345, 0.825], ["O", 0.6017, 0.2635, 0.7488], ["Dy", 0.2816, 0.2634, 0.7981], ["Dy", 0.6073, 0.231, 0.8406], ["Al", 0.4122, 0.4311, 0.727], ["O", 0.1584, 0.3559, 0.6456], ["O", 0.6739, 0.5627, 0.79], ["O", 0.9083, 0.0277, 0.8738], ["Dy", 0.6722, 0.9219, 0.8639], ["Dy", 0.4835, 0.7752, 0.9304], ["O", 0.821, 0.1623, 0.6451], ["O", 0.0188, 0.4588, 0.7107], ["O", 0.5014, 0.0084, 0.9637], ["O", 0.3568, 0.5224, 0.9135], ["Dy", 0.1049, 0.3545, 0.7401], ["O", 0.0976, 0.8138, 0.7762], ["O", 0.1507, 0.8945, 0.7134], ["O", 0.6611, 0.8915, 0.7079], ["O", 0.3322, 0.4302, 0.8363], ["O", 0.3947, 0.0307, 0.8542], ["O", 0.8612, 0.2619, 0.7502], ["O", 0.5208, 0.0293, 0.6471], ["O", 0.3787, 0.2622, 0.714], ["Dy", 0.2714, 0.9605, 0.8073], ["O", 0.3358, 0.1503, 0.965], ["O", 0.8021, 0.5094, 0.6983], ["O", 0.3112, 0.2512, 0.884], ["O", 0.7372, 0.2199, 0.6973], ["Al", 0.6677, 0.5106, 0.9481], ["O", 0.7027, 0.742, 0.8469], ["Dy", 0.3075, 0.94, 0.6772], ["Dy", 0.6395, 0.7275, 0.7635], ["Al", 0.3448, 0.9923, 0.9451], ["O", 0.0014, 0.9951, 0.9616], ["O", 0.4987, 0.7327, 0.8003], ["Dy", 0.0354, 0.7412, 0.931], ["O", 0.9736, 0.4987, 0.6449], ["O", 0.0588, 0.5936, 0.898], ["O", 0.7834, 0.3585, 0.8051], ["O", 0.9012, 0.6585, 0.8357], ["O", 0.8271, 0.5077, 0.7531], ["O", 0.0427, 0.1383, 0.7079], ["O", 0.6846, 0.3411, 0.6451], ["Al", 0.4193, 0.1575, 0.7385], ["Dy", 0.1384, 0.4734, 0.9317], ["O", 0.3442, 0.4361, 0.7625], ["Dy", 0.8786, 0.1988, 0.7958], ["Dy", 0.2276, 0.2392, 0.675], ["O", 0.7304, 0.2829, 0.8837], ["O", 0.0085, 0.5306, 0.9622]]}, "structure_after_r2scan": {"lattice_angstrom": [[9.228, 5.328, 0.0], [-9.228, 5.328, 0.0], [0.0, 0.0, 44.966]], "sites_fractional": [["Si", 0.9944, 0.4996, 0.608], ["Si", 0.1609, 0.8258, 0.6097], ["Si", 0.0025, 0.0042, 0.611], ["Si", 0.1656, 0.338, 0.6094], ["Si", 0.335, 0.6677, 0.6086], ["Si", 0.3312, 0.1607, 0.6112], ["Si", 0.4973, 0.5017, 0.6121], ["Si", 0.6671, 0.8335, 0.61], ["Si", 0.4998, 0.0013, 0.6094], ["Si", 0.6654, 0.3352, 0.6073], ["Si", 0.83, 0.6697, 0.6091], ["Si", 0.8325, 0.1654, 0.6082], ["C", 0.1647, 0.6628, 0.595], ["C", 0.331, 0.9961, 0.5961], ["C", 0.1685, 0.1697, 0.5967], ["C", 0.3331, 0.5006, 0.5953], ["C", 0.5017, 0.8364, 0.5958], ["C", 0.4967, 0.3324, 0.5972], ["C", 0.6633, 0.6666, 0.5957], ["C", 0.8341, 0.0001, 0.5959], ["C", 0.6659, 0.1676, 0.5951], ["C", 0.8306, 0.5021, 0.5944], ["C", 0.9989, 0.8357, 0.5962], ["C", 0.9971, 0.3333, 0.5954], ["Si", 0.1663, 0.6656, 0.5533], ["Si", 0.3328, 0.9991, 0.5538], ["Si", 0.1673, 0.1672, 0.5541], ["Si", 0.3336, 0.4999, 0.5536], ["Si", 0.5004, 0.8339, 0.5536], ["Si", 0.4987, 0.3333, 0.5541], ["Si", 0.6656, 0.6665, 0.5538], ["Si", 0.8336, 0.9995, 0.5537], ["Si", 0.6662, 0.1664, 0.5531], ["Si", 0.8328, 0.5006, 0.5529], ["Si", 0.9997, 0.8342, 0.5539], ["Si", 0.9997, 0.3334, 0.5533], ["C", 0.1667, 0.5, 0.5396], ["C", 0.3333, 0.8333, 0.5396], ["C", 0.1667, 1.0, 0.5396], ["C", 0.3333, 0.3333, 0.5396], ["C", 0.5, 0.6667, 0.5396], ["C", 0.5, 0.1667, 0.5396], ["C", 0.6667, 0.5, 0.5396], ["C", 0.8333, 0.8333, 0.5396], ["C", 0.6667, 1.0, 0.5396], ["C", 0.8333, 0.3333, 0.5396], ["C", 0.0, 0.6667, 0.5396], ["C", 0.0, 0.1667, 0.5396], ["Si", 0.1667, 0.5, 0.4974], ["Si", 0.3333, 0.8333, 0.4974], ["Si", 0.1667, 1.0, 0.4974], ["Si", 0.3333, 0.3333, 0.4974], ["Si", 0.5, 0.6667, 0.4974], ["Si", 0.5, 0.1667, 0.4974], ["Si", 0.6667, 0.5, 0.4974], ["Si", 0.8333, 0.8333, 0.4974], ["Si", 0.6667, 1.0, 0.4974], ["Si", 0.8333, 0.3333, 0.4974], ["Si", 0.0, 0.6667, 0.4974], ["Si", 0.0, 0.1667, 0.4974], ["C", 0.1667, 0.6667, 0.4834], ["C", 0.3333, 0.0, 0.4834], ["C", 0.1667, 0.1667, 0.4834], ["C", 0.3333, 0.5, 0.4834], ["C", 0.5, 0.8333, 0.4834], ["C", 0.5, 0.3333, 0.4834], ["C", 0.6667, 0.6667, 0.4834], ["C", 0.8333, 0.0, 0.4834], ["C", 0.6667, 0.1667, 0.4834], ["C", 0.8333, 0.5, 0.4834], ["C", 0.0, 0.8333, 0.4834], ["C", 0.0, 0.3333, 0.4834], ["Si", 0.1667, 0.6667, 0.4414], ["Si", 0.3333, 0.0, 0.4414], ["Si", 0.1667, 0.1667, 0.4414], ["Si", 0.3333, 0.5, 0.4414], ["Si", 0.5, 0.8333, 0.4414], ["Si", 0.5, 0.3333, 0.4414], ["Si", 0.6667, 0.6667, 0.4414], ["Si", 0.8333, 0.0, 0.4414], ["Si", 0.6667, 0.1667, 0.4414], ["Si", 0.8333, 0.5, 0.4414], ["Si", 0.0, 0.8333, 0.4414], ["Si", 0.0, 0.3333, 0.4414], ["C", 1.0, 0.5, 0.4276], ["C", 0.1667, 0.8333, 0.4276], ["C", 0.0, 0.0, 0.4276], ["C", 0.1667, 0.3333, 0.4276], ["C", 0.3333, 0.6667, 0.4276], ["C", 0.3333, 0.1667, 0.4276], ["C", 0.5, 0.5, 0.4276], ["C", 0.6667, 0.8333, 0.4276], ["C", 0.5, 1.0, 0.4276], ["C", 0.6667, 0.3333, 0.4276], ["C", 0.8333, 0.6667, 0.4276], ["C", 0.8333, 0.1667, 0.4276], ["Si", 1.0, 0.5, 0.3855], ["Si", 0.1667, 0.8333, 0.3855], ["Si", 0.0, 0.0, 0.3855], ["Si", 0.1667, 0.3333, 0.3855], ["Si", 0.3333, 0.6667, 0.3855], ["Si", 0.3333, 0.1667, 0.3855], ["Si", 0.5, 0.5, 0.3855], ["Si", 0.6667, 0.8333, 0.3855], ["Si", 0.5, 1.0, 0.3855], ["Si", 0.6667, 0.3333, 0.3855], ["Si", 0.8333, 0.6667, 0.3855], ["Si", 0.8333, 0.1667, 0.3855], ["C", 0.1667, 0.6667, 0.3714], ["C", 0.3333, 0.0, 0.3714], ["C", 0.1667, 0.1667, 0.3714], ["C", 0.3333, 0.5, 0.3714], ["C", 0.5, 0.8333, 0.3714], ["C", 0.5, 0.3333, 0.3714], ["C", 0.6667, 0.6667, 0.3714], ["C", 0.8333, 0.0, 0.3714], ["C", 0.6667, 0.1667, 0.3714], ["C", 0.8333, 0.5, 0.3714], ["C", 0.0, 0.8333, 0.3714], ["C", 0.0, 0.3333, 0.3714], ["H", 0.1667, 0.6667, 0.3476], ["H", 0.3333, 0.0, 0.3476], ["H", 0.1667, 0.1667, 0.3476], ["H", 0.3333, 0.5, 0.3476], ["H", 0.5, 0.8333, 0.3476], ["H", 0.5, 0.3333, 0.3476], ["H", 0.6667, 0.6667, 0.3476], ["H", 0.8333, 0.0, 0.3476], ["H", 0.6667, 0.1667, 0.3476], ["H", 0.8333, 0.5, 0.3476], ["H", 0.0, 0.8333, 0.3476], ["H", 0.0, 0.3333, 0.3476], ["Si", 0.0019, 0.5053, 0.9985], ["Si", 0.1701, 0.837, 0.0023], ["Si", 0.001, 0.9988, 0.9981], ["Si", 0.1708, 0.3312, 0.9997], ["Si", 0.3309, 0.6626, 0.0003], ["Si", 0.3336, 0.1622, 0.0014], ["Si", 0.5002, 0.4989, 0.0015], ["Si", 0.6684, 0.8335, 0.9979], ["Si", 0.502, 0.9988, 0.0009], ["Si", 0.6676, 0.334, 0.0001], ["Si", 0.834, 0.6659, 0.0003], ["Si", 0.8349, 0.1684, 0.9976], ["C", 0.1671, 0.6677, 0.0143], ["C", 0.3374, 0.9999, 0.0156], ["C", 0.1669, 0.1638, 0.0139], ["C", 0.3342, 0.4985, 0.0145], ["C", 0.5008, 0.8314, 0.0132], ["C", 0.5004, 0.3317, 0.0144], ["C", 0.6681, 0.6675, 0.0136], ["C", 0.8346, 0.0015, 0.0123], ["C", 0.669, 0.1676, 0.0129], ["C", 0.8341, 0.4996, 0.0139], ["C", 0.9996, 0.8326, 0.0137], ["C", 0.0023, 0.3355, 0.0118], ["Si", 0.1664, 0.6665, 0.056], ["Si", 0.3342, 0.9999, 0.0568], ["Si", 0.1662, 0.1659, 0.0558], ["Si", 0.3334, 0.4995, 0.0562], ["Si", 0.5002, 0.8328, 0.0556], ["Si", 0.5, 0.3328, 0.0562], ["Si", 0.667, 0.6673, 0.0558], ["Si", 0.8336, 0.0004, 0.055], ["Si", 0.6673, 0.1669, 0.0556], ["Si", 0.8336, 0.4998, 0.0559], ["Si", 0.9992, 0.8331, 0.0559], ["Si", 0.0002, 0.3335, 0.055], ["C", 0.1667, 0.5, 0.0699], ["C", 0.3333, 0.8333, 0.0699], ["C", 0.1667, 1.0, 0.0699], ["C", 0.3333, 0.3333, 0.0699], ["C", 0.5, 0.6667, 0.0699], ["C", 0.5, 0.1667, 0.0699], ["C", 0.6667, 0.5, 0.0699], ["C", 0.8333, 0.8333, 0.0699], ["C", 0.6667, 1.0, 0.0699], ["C", 0.8333, 0.3333, 0.0699], ["C", 0.0, 0.6667, 0.0699], ["C", 0.0, 0.1667, 0.0699], ["Si", 0.1667, 0.5, 0.112], ["Si", 0.3333, 0.8333, 0.112], ["Si", 0.1667, 1.0, 0.112], ["Si", 0.3333, 0.3333, 0.112], ["Si", 0.5, 0.6667, 0.112], ["Si", 0.5, 0.1667, 0.112], ["Si", 0.6667, 0.5, 0.112], ["Si", 0.8333, 0.8333, 0.112], ["Si", 0.6667, 1.0, 0.112], ["Si", 0.8333, 0.3333, 0.112], ["Si", 0.0, 0.6667, 0.112], ["Si", 0.0, 0.1667, 0.112], ["C", 0.1667, 0.6667, 0.126], ["C", 0.3333, 0.0, 0.126], ["C", 0.1667, 0.1667, 0.126], ["C", 0.3333, 0.5, 0.126], ["C", 0.5, 0.8333, 0.126], ["C", 0.5, 0.3333, 0.126], ["C", 0.6667, 0.6667, 0.126], ["C", 0.8333, 0.0, 0.126], ["C", 0.6667, 0.1667, 0.126], ["C", 0.8333, 0.5, 0.126], ["C", 0.0, 0.8333, 0.126], ["C", 0.0, 0.3333, 0.126], ["Si", 0.1667, 0.6667, 0.168], ["Si", 0.3333, 0.0, 0.168], ["Si", 0.1667, 0.1667, 0.168], ["Si", 0.3333, 0.5, 0.168], ["Si", 0.5, 0.8333, 0.168], ["Si", 0.5, 0.3333, 0.168], ["Si", 0.6667, 0.6667, 0.168], ["Si", 0.8333, 0.0, 0.168], ["Si", 0.6667, 0.1667, 0.168], ["Si", 0.8333, 0.5, 0.168], ["Si", 0.0, 0.8333, 0.168], ["Si", 0.0, 0.3333, 0.168], ["C", 1.0, 0.5, 0.1819], ["C", 0.1667, 0.8333, 0.1819], ["C", 0.0, 0.0, 0.1819], ["C", 0.1667, 0.3333, 0.1819], ["C", 0.3333, 0.6667, 0.1819], ["C", 0.3333, 0.1667, 0.1819], ["C", 0.5, 0.5, 0.1819], ["C", 0.6667, 0.8333, 0.1819], ["C", 0.5, 1.0, 0.1819], ["C", 0.6667, 0.3333, 0.1819], ["C", 0.8333, 0.6667, 0.1819], ["C", 0.8333, 0.1667, 0.1819], ["Si", 1.0, 0.5, 0.224], ["Si", 0.1667, 0.8333, 0.224], ["Si", 0.0, 0.0, 0.224], ["Si", 0.1667, 0.3333, 0.224], ["Si", 0.3333, 0.6667, 0.224], ["Si", 0.3333, 0.1667, 0.224], ["Si", 0.5, 0.5, 0.224], ["Si", 0.6667, 0.8333, 0.224], ["Si", 0.5, 1.0, 0.224], ["Si", 0.6667, 0.3333, 0.224], ["Si", 0.8333, 0.6667, 0.224], ["Si", 0.8333, 0.1667, 0.224], ["C", 0.1667, 0.6667, 0.238], ["C", 0.3333, 0.0, 0.238], ["C", 0.1667, 0.1667, 0.238], ["C", 0.3333, 0.5, 0.238], ["C", 0.5, 0.8333, 0.238], ["C", 0.5, 0.3333, 0.238], ["C", 0.6667, 0.6667, 0.238], ["C", 0.8333, 0.0, 0.238], ["C", 0.6667, 0.1667, 0.238], ["C", 0.8333, 0.5, 0.238], ["C", 0.0, 0.8333, 0.238], ["C", 0.0, 0.3333, 0.238], ["H", 0.1667, 0.6667, 0.2618], ["H", 0.3333, 0.0, 0.2618], ["H", 0.1667, 0.1667, 0.2618], ["H", 0.3333, 0.5, 0.2618], ["H", 0.5, 0.8333, 0.2618], ["H", 0.5, 0.3333, 0.2618], ["H", 0.6667, 0.6667, 0.2618], ["H", 0.8333, 0.0, 0.2618], ["H", 0.6667, 0.1667, 0.2618], ["H", 0.8333, 0.5, 0.2618], ["H", 0.0, 0.8333, 0.2618], ["H", 0.0, 0.3333, 0.2618], ["O", 0.3182, 0.6452, 0.9645], ["O", 0.8718, 0.7137, 0.9003], ["Dy", 0.4773, 0.5194, 0.8735], ["Al", 0.8236, 0.5102, 0.6604], ["O", 0.4814, 0.2479, 0.8036], ["O", 0.2698, 0.0822, 0.7662], ["Dy", 0.0455, 0.9687, 0.7446], ["Dy", 0.634, 0.0439, 0.7352], ["Dy", 0.345, 0.3102, 0.9328], ["Al", 0.6745, 0.1799, 0.6607], ["Al", 0.3124, 0.0763, 0.8833], ["O", 0.1381, 0.5478, 0.7695], ["Dy", 0.9749, 0.5831, 0.7943], ["O", 0.3065, 0.7293, 0.6993], ["O", 0.4228, 0.1138, 0.9156], ["O", 0.6663, 0.8336, 0.9617], ["O", 0.6688, 0.3473, 0.9627], ["O", 0.7006, 0.9482, 0.7732], ["O", 0.1827, 0.8613, 0.9662], ["O", 0.0513, 0.2573, 0.9087], ["O", 0.196, 0.7098, 0.8261], ["Dy", 0.8883, 0.0468, 0.9291], ["O", 0.0493, 0.1617, 0.7735], ["O", 0.4206, 0.9183, 0.7777], ["Al", 0.7685, 0.5897, 0.7276], ["Al", 0.648, 0.3631, 0.7811], ["Al", 0.7099, 0.5933, 0.8279], ["O", 0.1852, 0.3296, 0.9635], ["O", 0.6232, 0.4414, 0.8511], ["O", 0.4517, 0.7345, 0.8764], ["O", 0.8346, 0.7658, 0.741], ["O", 0.3239, 0.139, 0.6477], ["O", 0.5094, 0.4907, 0.9647], ["Dy", 0.8392, 0.0085, 0.6775], ["Dy", 0.1064, 0.2317, 0.8632], ["Al", 0.8252, 0.3659, 0.7237], ["O", 0.4916, 0.5088, 0.6481], ["O", 0.3453, 0.6738, 0.6447], ["O", 0.5819, 0.5572, 0.7243], ["Dy", 0.1557, 0.5298, 0.6745], ["Dy", 0.2573, 0.7646, 0.8749], ["Al", 0.5517, 0.9005, 0.7974], ["O", 0.6061, 0.4587, 0.9118], ["O", 0.2864, 0.4439, 0.7022], ["O", 0.6639, 0.9819, 0.9103], ["O", 0.1516, 0.9093, 0.8898], ["O", 0.6714, 0.8372, 0.6467], ["O", 0.822, 0.6557, 0.6451], ["Dy", 0.2615, 0.5539, 0.8095], ["Dy", 0.9617, 0.8566, 0.8614], ["O", 0.6493, 0.032, 0.8256], ["O", 0.3116, 0.8287, 0.9215], ["Dy", 0.8136, 0.5042, 0.8811], ["O", 0.1521, 0.8021, 0.645], ["O", 0.8263, 0.6519, 0.963], ["O", 0.8279, 0.172, 0.9605], ["O", 0.0084, 0.0237, 0.6474], ["Dy", 0.6546, 0.1753, 0.9278], ["Dy", 0.5028, 0.6845, 0.6783], ["O", 0.143, 0.0537, 0.8313], ["Dy", 0.238, 0.7836, 0.7415], ["O", 0.4217, 0.0046, 0.7211], ["O", 0.0476, 0.3281, 0.8245], ["O", 0.5897, 0.2512, 0.7489], ["Dy", 0.269, 0.2487, 0.7987], ["Dy", 0.599, 0.2172, 0.8409], ["Al", 0.4009, 0.4167, 0.727], ["O", 0.1575, 0.3495, 0.6458], ["O", 0.6677, 0.5492, 0.7904], ["O", 0.9028, 0.0143, 0.8746], ["Dy", 0.667, 0.9123, 0.8644], ["Dy", 0.4796, 0.7664, 0.9308], ["O", 0.8168, 0.1593, 0.6453], ["O", 0.0062, 0.4396, 0.7105], ["O", 0.4976, 0.0009, 0.9637], ["O", 0.353, 0.5129, 0.9136], ["Dy", 0.0942, 0.3395, 0.7403], ["O", 0.0866, 0.8009, 0.7762], ["O", 0.1437, 0.8873, 0.7131], ["O", 0.6499, 0.8777, 0.7081], ["O", 0.3227, 0.417, 0.8371], ["O", 0.3866, 0.0173, 0.8542], ["O", 0.8489, 0.2451, 0.7505], ["O", 0.5163, 0.025, 0.647], ["O", 0.3623, 0.2453, 0.7146], ["Dy", 0.2629, 0.9472, 0.8074], ["O", 0.3361, 0.1456, 0.9651], ["O", 0.7947, 0.4968, 0.6982], ["O", 0.3025, 0.237, 0.8845], ["O", 0.7239, 0.2028, 0.6977], ["Al", 0.6663, 0.5056, 0.948], ["O", 0.6954, 0.7285, 0.8477], ["Dy", 0.3035, 0.9295, 0.677], ["Dy", 0.6294, 0.7104, 0.7636], ["Al", 0.3408, 0.9842, 0.9454], ["O", 0.0, 0.9943, 0.962], ["O", 0.4895, 0.7163, 0.8007], ["Dy", 0.0332, 0.7264, 0.9315], ["O", 0.9723, 0.4964, 0.6451], ["O", 0.0556, 0.5822, 0.8977], ["O", 0.773, 0.342, 0.8053], ["O", 0.8935, 0.6448, 0.8361], ["O", 0.8182, 0.4918, 0.7531], ["O", 0.0297, 0.1247, 0.7084], ["O", 0.6827, 0.3374, 0.6452], ["Al", 0.4075, 0.1438, 0.7388], ["Dy", 0.137, 0.4644, 0.9321], ["O", 0.3333, 0.4224, 0.7627], ["Dy", 0.8682, 0.1832, 0.796], ["Dy", 0.2117, 0.2208, 0.6753], ["O", 0.7231, 0.2698, 0.8836], ["O", 0.0076, 0.5261, 0.962]]}, "definitions": "The barrier for holes is the channel's valence edge less the insulator's, and that for electrons is the insulator's conduction edge less the channel's. By our own rule, the glass's valence edge passes over one filled level for every 20 anions, which in oxides usually puts it 0.2 to 0.7 eV under the highest, and with nitrogen can put it further. Its conduction edge passes over up to as many empty levels that are spread over fewer than ten atoms.", "run_times": ["r²SCAN and HSE06 on the channel's crystal in our DFT code (8 atoms): 8 s on 16 vCPUs (Intel Xeon).", "melt, quench and vibrations of the glass with PET-MAD, 6 runs (100 atoms): 2,122 to 2,897 s each on 4 vCPUs (AMD EPYC).", "r²SCAN relaxation of the glass in our DFT code, 6 runs (100 atoms): 100 to 454 s each on 16 vCPUs (AMD EPYC, Intel Xeon).", "levels of the glass in our DFT code, once with HSE06 and twice with dielectric-dependent PBE0, 6 runs (100 atoms): 165 to 415 s each on 16 vCPUs (AMD EPYC, Intel Xeon).", "melt and quench of the insulator on the channel with PET-MAD, 10 runs (280 atoms): 1,299 to 1,603 s each on 16 vCPUs (AMD EPYC).", "r²SCAN relaxation of the stack in our DFT code, 10 runs (376 atoms): 201 to 516 s each on 16 vCPUs (AMD EPYC, Intel Xeon)."]}